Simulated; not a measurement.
{"formula": "Rb3CoAg2H9", "space_group": "R-3m", "property": "optical response and colour of a metal", "method": {"name": "r²SCAN", "program": "dft", "known_error": "In our tests on 21 metals, its reflectance near 633 nm missed the measured one by 4 percentage points in the median, but by 19 to 28 in copper, TiN and AuAl₂, and in an earlier test by 38 in VN."}, "notes": ["The spectrum is that of independent particles, without local fields or spin–orbit coupling. The free electrons' damping isn't calculated, but taken as 0.1 eV. The transitions between bands are smeared by 0.1 eV, and their lifetimes, which would smooth peaks and dips, are left out.", "A reflectance is a flat surface's at normal incidence, and the colour is that of its mirror reflection in daylight. They and ε are means over polarisations. The film is free-standing and has that mean ε, and the sunlight is AM1.5G. The sphere is far smaller than the wavelength, and a value for a range is a mean over photon energy.", "These are the figures of the magnetic order that is given, and can change much with that order. The plasma energy and colour can be far off if the moments are false."], "caution": "Some of these results are doubtful; see the notes after them.", "values": {"unscreened_plasma_energy_of_free_electrons_eV": null, "polarisation_of_plasmon_and_onset": "none, as they are those of the mean ε", "lowest_plasmon_eV": null, "interband_onset_eV": null, "reflectance_percent": {"450 nm": 18, "550 nm": 12, "633 nm": 13, "650 nm": 14}, "permittivity_at_633_nm": {"ε1": 3.5, "ε2": 2.1}, "interband_ε2": {"0.5 eV": 10, "0.75 eV": 8.0, "1 eV": 3.1, "1.25 eV": 2.2, "1.5 eV": 0.86, "2 eV": 1.9, "3 eV": 4.4, "5 eV": 2.4}, "colour_CIELAB": {"L*": 42, "a*": 7, "b*": -11, "C*": 13}, "sunlight_absorbed_by_an_opaque_piece_percent": 83, "daylight_through_a_10_nm_film_percent": 83, "width_of_hyperbolic_range_eV": 0.0, "absorption_of_a_small_sphere_in_water_um2_per_um3": {"400 to 700 nm": 7.2, "700 to 1350 nm": 6.4}, "mean_interband_ε2_from_800_to_2500_nm": 4.7}, "structure": {"cell": {"a": 5.869, "c": 21.473}, "sites": [["Rb", "3a", 0, 0, 0], ["Rb", "6c", 0, 0, 0.2149], ["Co", "3b", 0, 0, 0.5], ["Ag", "6c", 0, 0, 0.3776], ["H", "9e", 0.5, 0, 0], ["H", "18h", 0.1259, 0.8741, 0.5418]], "relaxed_in": "r²SCAN", "starting_structure": "a calculated one, made by putting other elements into a structure from the Materials Project or the Crystallography Open Database and relaxing it with the learned potential PET-OMat"}, "ground_state": {"method": "r²SCAN", "program": "dft", "energy_above_hull_meV_per_atom": 83, "magnetic_order": "ferromagnetic"}, "notes_on_the_results": {"notes": ["In this method it is a semimetal, whose few free carriers depend on how the Fermi level is smeared. Their plasma energy comes out about 0.7 eV (0.8 across c and 0.5 along c), which is too rough to count as a value, and the plasmon gets none either.", "Up to 8 eV, the mean ε₂ of the transitions between bands has local peaks of 13 at 0.6 eV, 2.5 at 1.9 eV, 4.4 at 3.0 eV and 5.8 at 5.4 eV. It is already over 1 at 0.3 eV, the lowest energy that is looked at, so no onset is given.", "At 633 nm, by axis, ε is 3.3 + 1.1i across c and 3.8 + 3.9i along c. Depending on the polarisation, it reflects 10% across c and 20% along c, a contrast of 10 points.", "Between 0.5 and 5 eV, a small sphere of it in water absorbs with its most prominent peak at 3.66 eV, where its cross-section for each volume is 27 μm² per μm³ and ε is −0.33 + 3.1i for the polarisation that absorbs most. The sphere's plasmon needs ε₁ near −3.5 and a small ε₂.", "From 3.52 eV to 3.77 eV, ε₁ is negative for one polarisation and positive for another, and that is the widest of several such stretches. But to count as hyperbolic it has to be larger in size than ε₂ in both, and no such range is 0.05 eV wide. Within that stretch it comes nearest at 3.64 eV, where ε is 4.4 + 1.7i across c and −0.35 + 3.4i along c.", "The remaining notes are on the crystal's structure and ground state.", "DFT often gives a metal weak moments that the real one lacks, so this one's may not be real."]}, "run_times": {"this_property": ["r²SCAN single point with independent-particle optics (15 atoms, 500 k-points, 117 bands, k·p interpolation between the k-points, spin-polarised): 54 s on 16 vCPUs (Intel Xeon)."]}}